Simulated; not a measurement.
{"formula": "CaAgIn6", "space_group": "P4/mmm", "property": "optical response and colour of a metal", "method": {"name": "r²SCAN", "program": "dft", "known_error": "In our tests on 21 metals, its reflectance near 633 nm missed the measured one by 4 percentage points in the median, but by 19 to 28 in copper, TiN and AuAl₂, and in an earlier test by 38 in VN."}, "notes": ["The spectrum is that of independent particles, without local fields or spin–orbit coupling. The free electrons' damping isn't calculated, but taken as 0.1 eV. The transitions between bands are smeared by 0.1 eV, and their lifetimes, which would smooth peaks and dips, are left out.", "A reflectance is a flat surface's at normal incidence, and the colour is that of its mirror reflection in daylight. They and ε are means over polarisations. The film is free-standing and has that mean ε, and the sunlight is AM1.5G. The sphere is far smaller than the wavelength, and a value for a range is a mean over photon energy.", "The lowest plasmon is taken as the first energy at which ε₁ rises through zero with an ε₂ under 2, or under 5 if that zero is sharp. The strongest peak of energy loss can lie far higher. Over 8 eV ε₁ often grazes zero, so the plasmon can be many eV wide, and another zero could have counted. Its energy hasn't been tested against measurement."], "values": {"unscreened_plasma_energy_of_free_electrons_eV": 5.11, "least_unscreened_plasma_energy_over_polarisations_eV": 4.7, "polarisation_of_plasmon_and_onset": "across c", "lowest_plasmon_eV": 10.95, "interband_onset_eV": null, "reflectance_percent": {"450 nm": 72, "550 nm": 70, "633 nm": 68, "650 nm": 69}, "permittivity_at_633_nm": {"ε1": -12, "ε2": 28}, "interband_ε2": {"0.5 eV": 80, "0.75 eV": 48, "1 eV": 42, "1.25 eV": 41, "1.5 eV": 40, "2 eV": 27, "3 eV": 11, "5 eV": 2.6}, "plasmonic_quality_−ε1/ε2_at_633_nm": 0.42, "colour_CIELAB": {"L*": 87, "a*": -1, "b*": -2, "C*": 2}, "sunlight_absorbed_by_an_opaque_piece_percent": 29, "daylight_through_a_10_nm_film_percent": 14, "width_of_hyperbolic_range_eV": 0.0, "absorption_of_a_small_sphere_in_water_um2_per_um3": {"400 to 700 nm": 11, "700 to 1350 nm": 3.3}, "mean_interband_ε2_from_800_to_2500_nm": 47}, "structure": {"cell": {"a": 4.782, "c": 9.298}, "sites": [["Ca", "1a", 0, 0, 0], ["Ag", "1b", 0, 0, 0.5], ["In", "2h", 0.5, 0.5, 0.1473], ["In", "4i", 0, 0.5, 0.3298]], "relaxed_in": "r²SCAN", "starting_structure": "a guess, made by putting other elements into a known structure and scaling its cell"}, "ground_state": {"method": "r²SCAN", "program": "dft", "energy_above_hull_meV_per_atom": 44, "magnetic_order": "none"}, "notes_on_the_results": {"notes": ["The free electrons' plasma energy is 5.11 eV (5.3 across c and 4.7 along c). The plasmon is given for light polarised across c, where the crystal conducts best. With the transitions between bands, the lowest plasmon lies at 10.95 eV, where that polarisation's ε₁ rises through zero and ε₂, with the free electrons' part, is 0.32.", "For light polarised across c, the ε₂ of the transitions between bands is already over 1 at 0.3 eV, the lowest energy that is looked at, so no onset is given. A clear window, in which it stays under 1 just above the plasmon, is looked for only where the plasmon lies under 5 eV.", "At 633 nm, depending on the polarisation, it reflects 70% across c and 64% along c, a contrast of 6 points.", "The absorption of a small sphere of it in water has no strong, clear peak between 0.5 and 5 eV, but rises to 161 μm² per μm³ by 5 eV. The sphere's plasmon needs ε₁ near −3.5 and a small ε₂.", "From 1.09 eV to 1.39 eV, ε₁ is negative for one polarisation and positive for another. But to count as hyperbolic it has to be larger in size than ε₂ in both, and no such range is 0.05 eV wide. Within that stretch it comes nearest at 1.25 eV, where ε is −9.5 + 43i across c and 8.4 + 40i along c."]}, "run_times": {"this_property": ["r²SCAN single point with independent-particle optics (8 atoms, 294 k-points, 147-point k-mesh for the optics, 119 bands, k·p interpolation between the k-points): 79 s on 4 vCPUs (Intel Xeon)."]}}